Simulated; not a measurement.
{"formula": "NbS2", "space_group": "R-3m", "property": "Bader charges", "method": {"name": "r²SCAN+rVV10, with Bader's analysis of the density", "program": "our DFT code", "known_error": "In our tests on over 100 crystals, our DFT code's and VASP's mean charges of an element differed by 0.01 e in the median, and by about 0.3 e at most, in perchlorates, where our DFT code's match a calculation with all the electrons."}, "notes": ["A Bader charge is not an oxidation state: in a salt it's usually smaller, and in an alloy it also counts how the atoms share the space.", "Our own script averages the atoms' charges, and gives any maximum of the density on a bond between two like atoms of a non-metal or metalloid to those atoms.", "Electrons between the atoms, as in an electride, count as an atom's unless the density has a maximum there."], "caution": "The crystal's structure or ground state is in some doubt; see the notes after the results.", "values": {"mean_charges_e": {"Nb": 1.83, "S": -0.92}, "mean_basin_volumes_Å3": {"Nb": 12.1, "S": 23.9}}, "structure": {"cell": {"a": 3.373, "c": 18.238}, "sites": [["Nb", "3a", 0, 0, 0], ["S", "6c", 0, 0, 0.2495]], "relaxed_in": "r²SCAN+rVV10", "starting_structure": "a calculated one from the Materials Project"}, "ground_state": {"method": "r²SCAN+rVV10", "program": "our DFT code", "energy_above_hull_meV_per_atom": 50, "magnetic_order": "none"}, "notes_on_the_results": {"notes": ["The remaining notes are on the crystal's structure and ground state.", "The crystal lies 50 meV per atom above another structure of this formula, one from the Materials Project in space group P6_3/mmc."]}, "run_times": {"this_property": ["Our DFT code, r²SCAN+rVV10 single point with Bader charges (3 atoms, 4,000 k-points): 14 s on 4 vCPUs (AMD EPYC)."]}}